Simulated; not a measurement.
{"formula": "HgIn4Te2Se", "space_group": "P2/m", "property": "surface energy and work function", "of": {"face": "(0 0 1)", "terminations": ["HgTe, with 2 In at 1.80 Å beneath it as cut", "2 In, with TeSe at 1.78 Å beneath it as cut"]}, "method": {"name": "r²SCAN+rVV10 on a slab", "program": "dft", "known_error": "In our r²SCAN tests, work functions were 0.2 eV too low on average and up to 0.7 (37 faces of 16 crystals), and five elements' mean surface energies within 21% of measurement; compounds' are untested."}, "notes": ["The surface stress is rough: in our test on one face of a metal, it went from 0.8 to 1.9 N/m with the mesh and the thickness.", "The cut breaks 9.7 Hg–In (2.93 to 2.96 Å) and 9.7 In–Te (3.11 to 3.13 Å) bonds per nm², for the two new faces together.", "The slab's two sides differ, so its energy and stress are their means, and any pair of numbers is in the order of the terminations.", "The slab is bare and stoichiometric. A learned potential (PET-OMat) chose its cut and starting positions, from which r²SCAN+rVV10 relaxed it, with its middle held. A reconstruction may have been missed, and no other thickness was tried.", "The values leave out spin–orbit coupling."], "structure": {"cell": {"a": 7.195, "b": 4.292, "c": 7.59, "beta": 109.32}, "sites": [["Hg", "1a", 0, 0, 0], ["In", "2m", 0.2293, 0, 0.745], ["In", "2n", 0.2278, 0.5, 0.2477], ["Te", "1e", 0.5, 0.5, 0], ["Te", "1g", 0.5, 0, 0.5], ["Se", "1f", 0, 0.5, 0.5]], "relaxed_in": "r²SCAN+rVV10", "starting_structure": "a calculated one from the Alexandria database", "slab": {"atoms": 16, "thickness_A": 14.3, "surface_cell": {"a": 4.29, "b": 7.2, "gamma": 90.0}}}, "values": {"mean_surface_energy_J_per_m2": 0.5, "work_function_eV": [4.53, 4.28], "mean_tensile_surface_stress_averaged_over_directions_N_per_m": 0.4, "outer_atoms_move_out_from_slab_middle_A": [{"Hg": -0.09, "Te": -0.09}, {"In": 0.07}]}, "ground_state": {"method": "r²SCAN+rVV10", "program": "dft", "energy_above_hull_meV_per_atom": 48, "magnetic_order": "none"}, "notes_on_the_results": {"notes": ["Another cut of this face gives 0.53 J/m², as the mean of its two sides.", "Another cut of this face gives 0.55 J/m²."]}, "run_times": {"this_property": ["The learned potential PET-OMat, first guess at the structure, which DFT may not use (8 atoms): 12 s on 4 vCPUs (AMD EPYC).", "The learned potential PET-OMat, screening and relaxations of candidate slabs, 3 runs (at most 112 atoms): from 54 s (1 face) to 7.3 min (13 faces) on 16 vCPUs (AMD EPYC), summing to 9.2 min.", "r²SCAN+rVV10 relaxation in a fixed cell, 6 runs (cell with vacuum): from 63 s (24 atoms, 45 k-points, 6 steps) to 4.5 min (32 atoms, 30 k-points, 11 steps) on 16 vCPUs, summing to 14 min.", "r²SCAN+rVV10 relaxation in a fixed cell (16 atoms, 45 k-points, cell with vacuum, 6 steps): 4.3 min on 4 vCPUs (Intel Xeon Platinum 8124M).", "r²SCAN+rVV10 single point, 4 runs: from 40 s (8 atoms, 1,040 k-points) to 3.7 min (24 atoms, 91 k-points, cell with vacuum) on 4 vCPUs, summing to 6.8 min.", "r²SCAN+rVV10 single point, 8 runs: from 40 s (16 atoms, 560 k-points) to 3.0 min (48 atoms, 52 k-points, cell with vacuum) on 16 vCPUs, summing to 9.9 min.", "r²SCAN+rVV10 single point (32 atoms, 56 k-points, cell with vacuum): 5 s on one H100 GPU.", "Together these used 9.6 vCPU-hours and 5 s of an H100.", "These runs were for 7 cuts of its faces together."]}}